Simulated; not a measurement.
{"formula": "Sr2Pt4Zn3Sb", "space_group": "P-4m2", "property": "Bader charges", "method": {"name": "r²SCAN, with Bader's analysis of the density", "program": "our DFT code", "known_error": "In our tests on over 100 crystals, our DFT code's and VASP's mean charges of an element differed by 0.01 e in the median, and by about 0.3 e at most, in perchlorates, where our DFT code's match a calculation with all the electrons."}, "notes": ["Sites are numbered by element in the order of the structure's list, and are given only where an element's atoms differ by 0.05 e or more.", "A Bader charge is not an oxidation state: in a salt it's usually smaller, and in an alloy it also counts how the atoms share the space.", "Our own script averages the atoms' charges, and gives any maximum of the density on a bond between two like atoms of a non-metal or metalloid to those atoms.", "Electrons between the atoms, as in an electride, count as an atom's unless the density has a maximum there.", "The values leave out spin–orbit coupling."], "structure": {"cell": {"a": 4.392, "c": 10.529}, "sites": [["Sr", "2g", 0, 0.5, 0.2354], ["Pt", "1a", 0, 0, 0], ["Pt", "1b", 0.5, 0.5, 0], ["Pt", "2g", 0, 0.5, 0.6353], ["Zn", "1c", 0.5, 0.5, 0.5], ["Zn", "2g", 0, 0.5, 0.8748], ["Sb", "1d", 0, 0, 0.5]], "relaxed_in": "r²SCAN", "starting_structure": "a calculated one from the Alexandria database"}, "values": {"mean_charges_e": {"Sr": 1.45, "Pt": -1.1, "Zn": 0.38, "Sb": 0.38}, "charges_of_unlike_sites_e": {"Pt1": -0.88, "Pt2": -0.88, "Pt3": -1.33, "Zn1": 0.45, "Zn2": 0.34}, "mean_basin_volumes_Å3": {"Sr": 18.1, "Pt": 25.7, "Zn": 14.1, "Sb": 21.8}}, "ground_state": {"method": "r²SCAN", "program": "our DFT code", "energy_above_hull_meV_per_atom": 99, "magnetic_order": "none"}, "run_times": {"this_property": ["Our DFT code, r²SCAN single point with Bader charges (10 atoms, 432 k-points): 74 s on 4 vCPUs (Intel Xeon)."]}}